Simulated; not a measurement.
{"formula": "Rb2AuNpO6", "space_group": "I4/mmm", "property": "refractive index and optical absorption", "method": {"name": "r²SCAN by independent particles, moved to HSE06's gap, without excitons, local fields, phonons or spin–orbit coupling", "program": "dft", "known_error": "In our tests on 54 crystals with direct gaps over 1.2 eV, it missed the refractive index measured below the gap by 3% on average, while Abbe numbers were about a quarter too high, and absorption near the edge was often only half the measured."}, "notes": ["The onsets share the error of HSE06's gap. In our three tests on gaps that end in an empty f level, HSE06 without spin–orbit coupling lay 0 to 1.1 eV above the measured optical gap.", "Coordinates of k are in the reciprocal axes of the conventional cell.", "The remaining notes are on the crystal's structure and ground state.", "Where empty 5f levels set the gap, that in r²SCAN can be far narrower than a hybrid functional's, and we haven't tested it against measurement.", "With spin–orbit coupling a gap in r²SCAN is usually too narrow, so it needn't be nearer the real one than the gap without."], "caution": "Some of these results are doubtful; see the notes after them.", "structure": {"cell": {"a": 5.761, "c": 9.951}, "sites": [["Rb", "4d", 0, 0.5, 0.25], ["Au", "2a", 0, 0, 0], ["Np", "2b", 0, 0, 0.5], ["O", "4e", 0, 0, 0.3143], ["O", "8h", 0.2426, 0.2426, 0]], "relaxed_in": "r²SCAN", "starting_structure": "a calculated one from the Alexandria database"}, "values": {"refractive_index_at_long_wavelengths": 2.3, "electronic_permittivity": 5.28, "refractive_index_at_589_nm": 2.52, "refractive_index_at_589_nm_by_polarisation": {"across c": 2.74, "along c": 2.0}, "birefringence_at_long_wavelengths": 0.502, "birefringence_at_589_nm": 0.741, "abbe_number": null, "onset_of_direct_absorption_at_1_per_μm_eV": 3.01, "onset_above_band_gap_eV": 0.76, "onset_of_direct_absorption_at_10_per_μm_eV": 3.04, "direct_absorption_at_589_nm_per_μm": 0, "efficiency_of_an_ideal_solar_cell_0.5_μm_thick_by_direct_absorption_percent": 4.3}, "ground_state": {"method": "r²SCAN", "program": "dft", "energy_above_hull_meV_per_atom": 21, "magnetic_order": "none"}, "notes_on_the_results": {"notes": ["Every transition is moved up by 1.47 eV, which makes the least direct gap 2.26 eV, as in HSE06. That is also its band gap, to within 0.02 eV.", "The transition across r²SCAN's least direct gap, at the zone-boundary point k = (0.5, 0.5, 0), is forbidden or nearly so: its Kane energy 2|p|²/m is under 0.01 eV. The first transition at that point whose mean Kane energy is 1 eV or more lies 0.80 eV higher.", "Direct absorption that is under 1 per μm, but can still matter in a thick piece, begins at the least direct gap of 2.26 eV.", "The polarisations' onsets lie close together: their spread, from where one reaches 1 per μm to where all do, is 0.05 eV.", "Up to 9 eV, the mean ε₂, smoothed by 0.1 eV, has 6 peaks, of which the lowest in energy and the most prominent are 10 at 3.2 eV, 4.9 at 5.1 eV, 4.6 at 6.5 eV and 3.9 at 7.3 eV.", "The mean index rises by 0.2657 from 656 to 486 nm, for an Abbe number of 5.7, which doesn't count, since the crystal absorbs at or near those wavelengths.", "Sunlight (AM1.5G) offers 9.8 mA/cm² above the band gap of 2.25 eV, of which a film 500 nm thick on a mirror, with no reflection at its front, absorbs 2.5. With only the radiative loss of a perfect absorber with that gap, a film's efficiency would be 4.3%. That is as uncertain as the absorption near the edge.", "The shift exceeds the gap that it corrects, so the strength of the absorption near the edge is uncertain. With an empty 5f shell, the real absorption can begin far under HSE06's gap. UO₃'s begins about 1 eV under it (Wei et al., Chem. Sci. 16, 6744, 2025), and uranyl salts absorb from 2.5 eV (Skrodzki et al., Sci. Rep. 8, 11629, 2018), though our HSE06 gives UO₂F₂ a gap of 5.0 eV. If p, d or f levels of Au and Np form a band edge, spin–orbit coupling mixes them, which can brighten a weak or forbidden transition, though not one that parity forbids. r²SCAN misplaces the f levels of Np, so the transitions from or to them are unreliable.", "Spin–orbit coupling, which is left out, narrows the least direct gap by 0.31 eV, and may move the onsets by as much. The absorption at 589 nm could then be much stronger. A solar cell's efficiency could be far from this one."]}, "run_times": {"this_property": ["HSE06 single point with band energies (10 atoms, 5×5×5 k-mesh, bands at 4 k-points): 2.0 min on 16 vCPUs (Intel Xeon).", "r²SCAN single point with independent-particle optics, 2 runs (10 atoms, 200 k-points): 34 s (1 k-point for the optics, 26 empty bands) and 4.2 min (47 empty bands, k·p interpolation between the k-points) on 4 vCPUs (Intel Xeon).", "Together these used 51 vCPU-minutes."]}}